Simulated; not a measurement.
{"formula": "Cr2(SO4)3", "space_group": "R-3", "property": "band gap and magnetic moments under pressure", "method": {"name": "r²SCAN+U (U = 1 eV on Cr), from cells of slightly less and more volume with the shape and atoms relaxed, at 0 K", "program": "dft", "known_error": "In our tests of r²SCAN on nine mostly stiff crystals without moments, the gap's dE/d ln V was on average 1.0 eV from the measured one and its dE/dP 7 meV per GPa, though a soft crystal's error per GPa can be many times that, and those tests say nothing of a magnet's slopes."}, "notes": ["The remaining notes are on the crystal's structure and ground state.", "In our tests on oxides, the gap in r²SCAN with a U missed measured ones by 0.5 eV on average, and was about as often too wide as too narrow.", "r²SCAN+U can choose the wrong magnetic order, or give one to a crystal that really has none."], "structure": {"cell": {"a": 8.139, "c": 22.098}, "sites": [["Cr", "6c", 0, 0, 0.1439], ["Cr", "6c", 0, 0, 0.3484], ["S", "18f", 0.0023, 0.2907, 0.7493], ["O", "18f", 0.0086, 0.8022, 0.1926], ["O", "18f", 0.0373, 0.2071, 0.0889], ["O", "18f", 0.0865, 0.2268, 0.7018], ["O", "18f", 0.0869, 0.2293, 0.4]], "relaxed_in": "r²SCAN+U (U = 1 eV on Cr)", "starting_structure": "a measured one from the Crystallography Open Database"}, "values": {"gap_slope_with_pressure_meV_per_GPa": 52.5, "gap_slope_with_log_volume_eV": -3.35, "least_direct_gap_slope_with_log_volume_eV": -3.37, "log_moment_slope_with_log_volume": 0.01, "hydrostatic_bulk_modulus_GPa": 63.8}, "ground_state": {"method": "r²SCAN+U", "program": "dft", "energy_above_hull_meV_per_atom": 0, "band_gap_eV": 3.24, "magnetic_order": "antiferromagnetic"}, "notes_on_the_results": {"notes": ["With 2% less and more volume (steps of 0.02 in ln V), and the shape and atoms relaxed, in the same magnetic order, the pressure changes by +1.32 and −1.23 GPa, which is a bulk modulus of 63.8 GPa. Each 1% of volume changes a by 0.37% and c by 0.26%.", "The r²SCAN+U gap changes by +63 meV when squeezed and by −71 meV when stretched, so dE/d ln V is −3.35 eV and dE/dP is 52.5 meV per GPa.", "The least direct gap changes by +64 meV when squeezed and by −71 meV when stretched, so its dE/d ln V is −3.37 eV and its dE/dP is 52.8 meV per GPa.", "The integral of the spin density's size, which is 0.37 μB per atom, changes by −0.03% when squeezed and by +0.02% when stretched, so d ln m/d ln V is 0.01."]}, "run_times": {"this_property": ["r²SCAN+U relaxation in a fixed cell, 5 runs (34 atoms, 98 k-points, spin-polarised): from 43 s (2 steps) to 97 s (6 steps) on 16 vCPUs (AMD EPYC), summing to 5.9 min.", "r²SCAN+U single point with band energies, 3 runs (34 atoms, 98 k-points, bands at 16 k-points, spin-polarised): 21 to 52 s each on 16 vCPUs, summing to 1.8 min.", "Together these used 2.1 vCPU-hours."]}}